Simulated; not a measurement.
{"formula": "KSrInAs2", "space_group": "C2/m", "property": "spin–orbit splittings at the band edges", "method": {"name": "r²SCAN with spin–orbit coupling", "program": "dft", "known_error": "In our tests on 11 semiconductors with no atom heavier than tellurium, r²SCAN's split-off energies were typically 5% under the measured ones (in Carrier and Wei, arXiv:cond-mat/0403409), while its gaps are usually too narrow, and its spin splittings have had only one test against measurement (Sakano et al., arXiv:1205.3005)."}, "notes": ["The bands, and so the gap, were made self-consistent with spin–orbit coupling, with no atom moved.", "The crystal has an inversion, which with time reversal keeps every level twofold, so no band's spins are split.", "Coordinates of k are in the reciprocal axes of the conventional cell."], "caution": "The crystal's structure or ground state is in some doubt; see the notes after the results.", "structure": {"cell": {"a": 16.532, "b": 4.446, "c": 9.748, "beta": 118.47}, "sites": [["K", "4i", 0.1044, 0, 0.4371], ["Sr", "4i", 0.2341, 0, 0.1603], ["In", "4i", 0.4446, 0, 0.1076], ["As", "4i", 0.1181, 0, 0.8011], ["As", "4i", 0.3754, 0, 0.7901]], "relaxed_in": "r²SCAN+rVV10", "starting_structure": "a calculated one from the Alexandria database"}, "values": {"r²SCAN_gap_without_the_coupling_eV": 0.51, "r²SCAN_gap_with_the_coupling_eV": 0.49, "valence_top_at": "zone-boundary point k = (0, 0, 0.5)", "conduction_bottom_at": "Γ", "valence_split_off_energy_eV": 0.15, "valence_spin_splitting_meV": 0, "valence_spin_splitting_coefficient_α_eV_Å": 0, "conduction_spin_splitting_meV": 0, "conduction_spin_splitting_coefficient_α_eV_Å": 0}, "ground_state": {"method": "r²SCAN+rVV10", "program": "dft", "energy_above_hull_meV_per_atom": 47, "magnetic_order": "none"}, "notes_on_the_results": {"notes": ["Without the coupling, the valence edge at the zone-boundary point k = (0, 0, 0.5) has three levels within 289 meV. With it, the second pair of levels there lies 136 meV lower than the first, and the third 333 meV lower. That fits one threefold level which the crystal field has split, with a split-off energy of 147 meV, though the levels' orbitals weren't examined.", "Without the coupling, the conduction edge isn't a threefold level that lies clear of the other bands, so it gets no split-off energy.", "The remaining notes are on the crystal's structure and ground state.", "In r²SCAN+rVV10, a gap as narrow as this crystal's is often half the real one, or less."]}, "run_times": {"this_property": ["r²SCAN single point, 2 runs (10 atoms): 8 s (36 k-points) and 12 s (120 k-points) on 4 vCPUs.", "r²SCAN single point with band energies (10 atoms, 96 k-points, bands at 133 k-points): 17 s on 16 vCPUs (Intel Xeon).", "r²SCAN single point with band energies, 3 runs (10 atoms, 96 k-points): from 19 s (bands at 10 k-points) to 25 s (bands at 30 k-points) on 4 vCPUs (Intel Xeon), summing to 68 s.", "r²SCAN+SOC single point with band energies (10 atoms, 48 k-points, with a search for the band edges over many further k-points): 20 s on 16 vCPUs (Intel Xeon).", "Together these used 16 vCPU-minutes."]}}